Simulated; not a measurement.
{"step": "SiBrI3* → SiI3* + Br*", "face": "Mo₅Si₃(110)", "about": "Part of a network of reactions for the thermal atomic layer deposition of Mo5Si3 on itself. The slab was cut from the crystal at rev-vdW-DF2's lattice (a = 9.661, c = 4.905 Å), and is 6.8 Å thick, with its lowest 39% of atoms held and Si outermost. In rev-vdW-DF2 it had the lowest surface energy of 18 endings of 3 low-index faces that aren't polar, each in its smallest cell, at chemical potentials midway between those of the film's equilibria with its two neighbouring solids. In rev-vdW-DF2's tests of this slab with Cl, CO and an adatom, a finer k-mesh than the energies' moved an energy of adsorption by up to 0.01 eV (0.7%), a wider cell (where the site was the same) by 0.010 eV (0.5%), and more held layers by 0.11 eV (5.8%), where the percentages are of those energies' mean size.", "method": "Plane-wave PAW DFT in our DFT code. rev-vdW-DF2 made the structures and vibrations, from starts that learned potentials proposed, and r²SCAN+rVV10, optB88-vdW and RPBE are single points on those structures. optB88-vdW is close kin to rev-vdW-DF2, so their agreement shows little, and RPBE has no dispersion, so it binds large fragments too weakly. A star marks what is adsorbed. Each fragment is alone in its cell on a clean face, where a film that grows is crowded and rough. Energies are electronic, with no zero-point energy unless they say so. The slab is Mo30Si24, with its lowest 21 atoms held, in a cell of 1.01 nm² by 22.5 Å, with a dipole correction. Its k-mesh is 2×2 shifted for structures and 3×3 for energies, which are extrapolated from a Gaussian smearing of 0.2 eV. Each energy had a search for lower electronic states. rev-vdW-DF2's also tested for a magnet, and the other methods have spin only where it found one. Wavenumbers are with the slab held still, so by the reduced mass the stretch of a bond to one of its atoms is too low, by up to about half where that atom is much the lighter. Reactants and products are each at their lowest found, and apart, from runs that aren't among those timed here. For a metal complex that any cycle doses, a whole silane, H2, O2, O3 and N2O, that is only among the forms in which it lands from the gas. Free molecules and solids were relaxed in rev-vdW-DF2 too, in cells and meshes of their own, and each method has one cutoff for them and the slab. Atoms count as bonded within 1.22 times the sum of their covalent radii plus 0.1 Å, and hollows of different stacking aren't told apart.", "search": "The learned potential PET-MAD began 18 scans and 40 guesses with the bonds half made, and refined the lowest, which it also tried at 24 other places. Another learned potential climbed from 32 copies of the lowest tops. DFT tried 3 of the lowest paths, and a lower one may exist. Moves between sites and conformers are taken to be faster than the step. One calculator jumped between all these structures, which is the likely cause of any warning on its trajectory's energy.", "known_errors": ["Against 15 barriers of small molecules on Ru, Rh, Ir and NiAl, derived from measurements (three are those of functionals that match molecular beams, one of them RPBE), the mean absolute error was 0.41 eV (46% of the mean size) in rev-vdW-DF2, 0.50 (55%) in r²SCAN+rVV10, 0.35 (39%) in optB88-vdW and 0.16 (18%) in RPBE. On average rev-vdW-DF2 put the 7 from the gas 0.56 eV (77%) too low, the 5 splittings on the surface 0.29 eV (31%) too low and the 3 recombinations 0.28 eV (22%) too high. In rev-vdW-DF2, 29 differences between them of over 0.2 eV (0.87 on average) were 58% off, and 86% had the right sign. So rev-vdW-DF2 missed our pass mark (0.2 eV and 25%, with differences under 50% off and 85% right in sign). RPBE met it. Trends between faces are barely tested. No measured case had a halogen, a precursor or a large ligand, or was on Mo or a silicide.", "A random 162 steps were searched again on PET-MAD alone, about three times as hard and from another seed. In rev-vdW-DF2 its top was over 0.1 eV lower (about 14% of a typical barrier) in 24, and that much higher in 11. Only 10 of the lower ones were converged saddles that lead to the products, and those were at most 0.5 eV lower.", "As a test of the program alone, VASP made r²SCAN+rVV10 single points on the same structures for 1099 steps of smaller fragments without spin. Its barriers differed from our DFT code's by a mean 0.004 eV (0.6% of their mean size), and by at most 0.03."], "outcome": "The top is a saddle that was converged on DFT's forces, with a negative curvature along its mode. DFT relaxations from its two sides gave the structures before and after it. Those could stop at 0.05 eV/Å, so either may be a shelf and no true minimum.", "top_above_the_reactants_eV": {"rev-vdW-DF2": 0.39, "r²SCAN+rVV10": 0.55, "optB88-vdW": 0.41, "RPBE": 0.49, "range": "0.16 eV, 35% of their mean size (0.16 eV without RPBE)"}, "top_above_the_free_molecule_eV": {"rev-vdW-DF2": -2.21, "r²SCAN+rVV10": -1.98, "optB88-vdW": -2.15, "RPBE": -0.19, "range": "2.02 eV, 124% of their mean size (0.23 eV without RPBE)", "signs": "agree"}, "reaction_energy_eV": {"rev-vdW-DF2": -0.44, "r²SCAN+rVV10": -0.35, "optB88-vdW": -0.42, "RPBE": -0.23, "range": "0.21 eV, 58% of their mean size (0.09 eV without RPBE)", "signs": "agree"}, "rates": {"about": "By transition-state theory, at kT/h over the highest in free energy of the top and the two sides, with no tunnelling, diffusion or count of equivalent paths. Where two fragments meet, a constant is per site, and is to be multiplied by both coverages. The adsorbate's atoms vibrate harmonically on a rigid slab, with imaginary modes and those under 50 cm⁻¹ raised to that, which understates the entropy of what is loosely bound.", "°C": [200, 300, 400], "forward": {"rev-vdW-DF2_zero_point_change_to_the_top_eV": -0.02, "rev-vdW-DF2_prefactor_over_the_top_at_300_°C_per_s": "4.2e+12", "log10_rate_constant_per_s": {"rev-vdW-DF2": [8.6, 9.3, 9.8], "r²SCAN+rVV10": [6.9, 7.9, 8.7], "optB88-vdW": [8.5, 9.2, 9.7], "RPBE": [7.6, 8.5, 9.1], "range": [1.7, 1.4, 1.1], "range_without_RPBE": [1.7, 1.4, 1.1]}}, "backward": {"rev-vdW-DF2_zero_point_change_to_the_top_eV": -0.01, "rev-vdW-DF2_prefactor_over_the_top_at_300_°C_per_s": "3.1e+12", "log10_rate_constant_per_s": {"rev-vdW-DF2": [3.7, 5.2, 6.3], "r²SCAN+rVV10": [2.9, 4.6, 5.8], "optB88-vdW": [3.7, 5.2, 6.3], "RPBE": [4.9, 6.2, 7.1], "range": [2.0, 1.6, 1.3], "range_without_RPBE": [0.8, 0.6, 0.5]}}, "from_the_gas": {"about": "Of an ideal gas that is trapped at every collision, and then either leaves or takes this step, on 15 sites a nm².", "collisions_per_site_and_s_at_10_Pa": [3700.0, 3300.0, 3100.0], "log10_chance_per_collision": {"rev-vdW-DF2": [0.0, 0.0, 0.0], "r²SCAN+rVV10": [0.0, 0.0, 0.0], "optB88-vdW": [0.0, 0.0, 0.0], "RPBE": [-3.7, -3.9, -3.9], "range": [3.7, 3.9, 3.9], "range_without_RPBE": [0.0, 0.0, 0.0]}}}, "in_rev-vdW-DF2": {"apart": {"SiBrI3*": "Si to 1 Si; I to 2 Mo (×2)", "Br*": "Br to 2 Mo", "SiI3*": "I to 2 Mo (×2); Si to 1 Si"}, "along_the_path": {"before": {"eV_against_the_top_on_the_structures_mesh": -0.39, "parting_Br1–Si2_Å": 2.31, "bonded": "Si to 1 Si; I to 2 Mo (×2)"}, "top": {"eV_against_the_top_on_the_structures_mesh": 0.0, "parting_Br1–Si2_Å": 2.89, "bonded": "Br to 1 Si; Si to 1 Si; I to 2 Mo (×2)"}, "after": {"eV_against_the_top_on_the_structures_mesh": -0.2, "parting_Br1–Si2_Å": 4.0, "bonded": "Br to 1 Si; Si to 1 Si; I to 2 Mo (×2)"}}, "at_the_top": {"bonds_to_the_slab_Å": {"Br1–Si(s)": [2.58], "Si2–Si(s)": [2.56], "I3–Mo(s)": [2.81, 2.81], "I5–Mo(s)": [2.81, 2.84]}, "own_bonds_Å": {"Br1–Si2": 2.89, "Si2–I3": 2.8, "Si2–I4": 2.62, "Si2–I5": 2.84}, "bader_charge_e": -0.79, "bader_charges_e": {"Br1": -0.49, "Si2": 0.65, "I3": -0.28, "I4": -0.38, "I5": -0.28}, "work_function_eV": {"clean": 4.92, "with_it": 4.74}, "d_band_centre_of_the_bonded_atoms_when_clean_eV": -0.32, "largest_move_of_a_slab_atom_Å": 0.17, "wavenumbers_cm-1": "54i 29 38 54 57 66 82 91 94 101 119 122 179 196 258", "structure_Å": "Br1 0.00 0.00 2.44; Si2 -2.16 -1.75 1.65; I3 -0.10 -3.62 1.50; I4 -3.70 -3.35 3.04; I5 -4.19 0.24 1.55; Si(s) 1.01 -0.01 0.07; Si(s) -2.20 -1.69 -0.91; Mo(s) 0.54 -2.38 -0.94; Mo(s) -1.32 -4.35 -0.93; Mo(s) -3.10 1.00 -0.92; Mo(s) -4.93 -0.99 -0.90"}}, "run_times": ["a search for a fragment's poses with the learned potential PET-MAD (59 atoms): 936 s on 16 vCPUs (Intel Xeon).", "a search for a step's saddles with the learned potential PET-MAD (59 atoms): 461 s on 16 vCPUs (Intel Xeon).", "rev-vdW-DF2 search for a saddle and its ends in our DFT code, with the learned potential PET-MAD choosing the steps, 2 runs (59 atoms): 379 to 2,076 s each on 16 vCPUs (Intel Xeon).", "rev-vdW-DF2 relaxation of a slab in our DFT code (54 atoms): 20 s on 16 vCPUs (AMD EPYC).", "rev-vdW-DF2 single point on a slab in our DFT code, with a search for lower electronic states, 3 runs (54 to 59 atoms): 14 to 328 s each on 16 vCPUs (AMD EPYC, Intel Xeon).", "r²SCAN+rVV10 single point on a slab in our DFT code, with a search for lower electronic states, 2 runs (54 to 59 atoms): 105 to 251 s each on 16 vCPUs (Intel Xeon).", "optB88-vdW single point on a slab in our DFT code, with a search for lower electronic states, 2 runs (54 to 59 atoms): 19 to 45 s each on 16 vCPUs (AMD EPYC, Intel Xeon).", "RPBE single point on a slab in our DFT code, with a search for lower electronic states, 2 runs (54 to 59 atoms): 16 to 22 s each on 16 vCPUs (AMD EPYC).", "searches for saddles and their ends with a learned potential, and not DFT (59 atoms): 16 s on one shared H100.", "rev-vdW-DF2 force constants of an adsorbate by finite differences in our DFT code (59 atoms): 490 s on 16 vCPUs (Intel Xeon)."]}